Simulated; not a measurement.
{"material": "amorphous SiO₂/largely crystalline HfO₂ with an oxide layer of 50% Ra and 50% Yb", "family": "dipole layers between amorphous silica and largely crystalline hafnia", "design": {"dopant": "Yb", "codopant": "Ra", "share": 50}, "added_cations_1e14_per_cm2": {"Ra": 3.63, "Yb": 3.63}, "method": "Learned potentials made this structure. NEP89 quenched the two films, and PET-MAD relaxed them, and then, with every mass set to 25 u, melted the middle of the stack at 5000 K, held it at 3200 K for 4.5 ps, cooled it to 1400 K in 9 ps and then to 100 K, and relaxed it. r²SCAN in VASP at 420 eV (PAW, Γ point, dipole correction) then relaxed it for up to 12 steps, towards 0.12 eV/Å. Atoms tagged 0 stayed where the potentials put them, and those tagged 2 moved as one body. A threshold shift is the vacuum step of a blank, which is the same stack with a layer of HfO₂, less this stack's. The learned potential is poor for open 4f shells, so it melted Lu in place of Yb, and only the DFT relaxation tells the two apart. There Yb is trivalent, with its 4f electrons held in the core, so their levels are left out of the gap. Our DFT code has no PAW file of Eu, Gd or Yb with 4f in the core, so VASP calculated these cells. The undoped ones are our DFT code's.", "check_against_measurements": "This method missed its check: for six elements, differences between mean shifts were 0.32 V off, where 0.25 was allowed and predicting no change gives 0.44. That supports a large change's direction, and not its size. The other quantities are unchecked. No measured shift was compared for Ra. No measured shift was compared for Yb.", "limits": "There is no silicon channel, gate metal or fixed charge, and the layer was put at the interface by hand. The potentials have no explicit long-range electrostatics. PET-MAD's energies favour large dipoles more than r²SCAN's do, so it probably exaggerates differences between layers. The slab's free faces can set its gap. The melt's height is fixed by an assumed volume for each oxide, which the added thickness mostly repeats.", "note": "This is one small glass. Its step scatters from glass to glass by 0.6 to 1.2 V, depending on the layer, so only the mean of many is a prediction. A state's shares are of its weight inside VASP's PAW spheres, and another division would give other shares.", "zero_of_the_shifts": "The blank only adds HfO₂ to HfO₂, which should shift nothing, yet its vacuum step lies 0.26 ± 0.05 V from that of the stack with no layer, for an unknown cause. So the zero of these shifts is unsure by about that much, and those from the blank were mostly more negative than the measured ones.", "threshold_shift_of_all_cells_V": {"mean": -0.791, "standard_error": 0.085, "cells": 128, "mean_from_the_stack_with_no_layer": -0.526}, "r2SCAN": {"vacuum_step_hafnia_less_silica_eV": 0.768, "slab_gap_eV": 3.118, "highest_filled_state_shares": {"Si": 0.0, "O": 0.83, "Hf": 0.01, "Ra": 0.03, "Yb": 0.13}, "lowest_empty_state_shares": {"Si": 0.25, "O": 0.58, "Hf": 0.0, "Ra": 0.0, "Yb": 0.17}, "threshold_shift_V": -2.7, "largest_force_left_eV_per_angstrom": 0.178, "dopants": {"Ra": {"effective_coordination_number": 5.67, "oxygen_bond_angstrom": 2.766, "share_of_its_oxygens_on_Si": 0.53, "share_of_its_oxygens_on_Hf": 0.53}, "Yb": {"effective_coordination_number": 4.67, "oxygen_bond_angstrom": 2.164, "share_of_its_oxygens_on_Si": 0.65, "share_of_its_oxygens_on_Hf": 0.41}}, "Si_O_Si_bridges": 42, "oxygens_on_one_Si": 12, "O_O_bonds": 0}, "structure_from_the_learned_potentials": {"cell_angstrom": [10.5, 10.5, 30.0], "elements": "Si O O O O Si Si O O O Si O Si O O Si Si O Si Si O O O O O O O Si O O Si O O O O O O O Si O Si Si O O Si O Si O O O O Si O O O O Si O O O Si O O Si O O Si O O Si Si Si O Hf Hf O O O O O O O O Hf O Hf O O O O O Hf O Hf O Hf O O O O O Hf Hf O O Hf Hf O O O O O Hf Hf O O O O Hf Hf O O O O Hf Hf O O O O Hf Hf O O Hf Hf O Hf Hf O O O Hf O O Ra O O O Ra Yb Ra O Yb O Ra Yb O O Yb O O", "tags": "000001011011011100101010101100101100001101100101011011011110000110100100221222121111112221212121122121112212111222111122122112111222222112212211111111111111111111", "positions_angstrom": [[2.89, 8.423, 5.993], [7.888, 6.806, 6.342], [8.286, 2.009, 7.32], [9.665, 8.575, 5.846], [4.387, 8.602, 5.418], [7.392, 5.924, 12.113], [6.776, 9.222, 8.875], [3.787, 3.261, 10.372], [9.628, 7.802, 14.07], [8.072, 8.752, 8.011], [0.55, 0.688, 12.667], [9.014, 6.21, 12.128], [1.938, 3.24, 7.06], [7.55, 10.259, 9.817], [3.673, 2.702, 14.845], [7.915, 4.486, 9.423], [1.843, 8.073, 8.535], [3.144, 2.26, 6.581], [10.035, 7.422, 12.553], [1.388, 6.0, 6.535], [5.869, 1.865, 10.911], [4.971, 0.527, 5.828], [2.388, 0.45, 15.55], [1.742, 9.541, 5.636], [9.019, 3.351, 9.924], [8.966, 5.626, 8.53], [3.904, 6.831, 11.359], [5.48, 9.425, 14.774], [0.643, 9.047, 7.993], [0.4, 2.81, 6.756], [10.214, 2.309, 10.225], [2.182, 4.626, 6.298], [1.35, 1.841, 13.487], [6.724, 8.384, 15.16], [7.006, 9.18, 5.583], [5.868, 2.868, 6.273], [1.496, 6.551, 8.067], [10.315, 5.756, 6.238], [2.746, 1.505, 14.365], [5.92, 8.178, 9.844], [8.16, 8.385, 6.417], [3.309, 10.465, 11.769], [7.023, 4.974, 13.319], [10.125, 0.452, 6.366], [8.85, 5.644, 6.906], [1.05, 2.955, 10.826], [0.329, 9.528, 6.456], [1.938, 8.042, 10.117], [4.987, 1.571, 8.332], [7.184, 5.248, 10.616], [1.143, 7.038, 12.329], [9.874, 1.693, 7.337], [9.994, 1.1, 11.318], [3.649, 0.808, 13.115], [2.157, 7.042, 5.558], [4.337, 9.21, 11.767], [5.166, 7.904, 11.271], [2.039, 5.317, 10.603], [9.565, 8.641, 11.567], [5.635, 9.435, 7.748], [4.702, 1.822, 6.739], [6.578, 3.609, 8.634], [3.113, 8.473, 7.61], [2.279, 6.8, 11.18], [6.412, 7.294, 12.172], [1.97, 3.516, 8.645], [2.293, 3.798, 10.172], [10.328, 1.296, 8.822], [8.047, 4.34, 6.442], [4.642, 1.857, 9.944], [7.188, 3.207, 7.164], [5.518, 9.542, 6.135], [3.507, 2.161, 22.754], [0.006, 0.691, 24.147], [1.748, 7.515, 19.199], [7.002, 2.16, 22.759], [5.251, 4.648, 24.524], [5.257, 7.089, 24.575], [3.799, 6.279, 19.143], [5.258, 9.898, 24.52], [10.479, 3.472, 18.899], [5.266, 5.247, 16.19], [8.846, 8.782, 20.898], [3.516, 10.331, 20.47], [8.74, 0.842, 20.695], [0.001, 4.904, 20.378], [0.003, 4.689, 22.567], [0.001, 7.412, 22.762], [0.012, 9.94, 22.563], [7.462, 0.747, 18.4], [1.759, 9.895, 24.518], [5.27, 7.658, 19.269], [3.504, 4.689, 22.568], [3.358, 4.71, 20.383], [0.004, 2.163, 22.761], [7.147, 4.68, 20.361], [1.702, 8.777, 20.897], [3.504, 7.41, 22.764], [8.752, 4.648, 24.523], [8.783, 5.975, 20.651], [7.009, 7.408, 22.756], [1.638, 2.196, 19.219], [8.817, 7.521, 19.271], [1.738, 6.007, 20.602], [1.758, 1.836, 24.571], [3.507, 0.69, 24.145], [7.156, 9.591, 17.098], [8.75, 7.093, 24.582], [5.258, 8.771, 20.963], [7.413, 3.583, 18.681], [1.702, 3.474, 20.911], [3.51, 9.935, 22.564], [7.005, 5.942, 24.151], [8.753, 3.278, 23.049], [5.252, 4.006, 20.787], [2.276, 7.796, 17.145], [3.038, 3.611, 18.744], [1.737, 0.852, 20.74], [7.003, 0.693, 24.15], [8.754, 8.528, 23.047], [3.058, 0.86, 18.491], [1.752, 4.645, 24.523], [8.758, 9.901, 24.515], [6.776, 6.306, 19.202], [8.822, 2.173, 19.162], [1.754, 8.526, 23.047], [0.07, 8.799, 18.94], [5.415, 10.484, 16.103], [7.016, 8.876, 19.111], [5.252, 1.841, 24.577], [5.254, 3.28, 23.049], [5.257, 8.526, 23.048], [1.748, 7.087, 24.576], [7.005, 9.938, 22.566], [10.5, 5.941, 24.152], [6.96, 10.335, 20.479], [5.252, 0.827, 20.372], [1.755, 3.278, 23.047], [3.502, 5.94, 24.154], [10.487, 6.329, 18.816], [8.752, 1.841, 24.576], [7.006, 4.686, 22.568], [0.018, 10.143, 20.459], [8.78, 3.442, 20.885], [3.486, 8.891, 19.094], [5.923, 2.517, 13.262], [5.25, 8.195, 17.343], [10.028, 0.006, 13.637], [6.17, 10.241, 13.558], [7.681, 5.883, 15.816], [3.51, 9.786, 17.041], [0.182, 9.433, 16.18], [0.004, 0.956, 18.75], [9.53, 9.795, 9.908], [3.508, 0.71, 10.341], [5.033, 2.875, 17.298], [8.175, 9.498, 13.832], [8.331, 10.41, 15.742], [4.097, 8.584, 14.875], [4.017, 6.857, 16.199], [1.668, 10.236, 11.898], [8.471, 8.001, 17.278]]}, "structure_after_r2SCAN": {"cell_angstrom": [10.5, 10.5, 30.0], "elements": "Si O O O O Si Si O O O Si O Si O O Si Si O Si Si O O O O O O O Si O O Si O O O O O O O Si O Si Si O O Si O Si O O O O Si O O O O Si O O O Si O O Si O O Si O O Si Si Si O Hf Hf O O O O O O O O Hf O Hf O O O O O Hf O Hf O Hf O O O O O Hf Hf O O Hf Hf O O O O O Hf Hf O O O O Hf Hf O O O O Hf Hf O O O O Hf Hf O O Hf Hf O Hf Hf O O O Hf O O Ra O O O Ra Yb Ra O Yb O Ra Yb O O Yb O O", "tags": "000001011011011100101010101100101100001101100101011011011110000110100100221222121111112221212121122121112212111222111122122112111222222112212211111111111111111111", "positions_angstrom": [[2.89, 8.423, 5.993], [7.888, 6.806, 6.342], [8.286, 2.009, 7.32], [9.665, 8.575, 5.846], [4.387, 8.602, 5.418], [7.573, 5.888, 12.098], [6.776, 9.222, 8.875], [3.841, 3.247, 10.343], [9.727, 7.673, 13.964], [8.072, 8.752, 8.011], [0.785, 0.65, 12.622], [9.184, 6.178, 11.892], [1.938, 3.24, 7.06], [7.547, 10.272, 9.802], [3.804, 2.744, 14.815], [7.927, 4.455, 9.442], [1.843, 8.073, 8.535], [3.144, 2.26, 6.581], [10.165, 7.358, 12.454], [1.388, 6.0, 6.535], [6.061, 2.007, 10.854], [4.971, 0.527, 5.828], [2.585, 0.416, 15.455], [1.742, 9.541, 5.636], [9.054, 3.324, 9.918], [8.966, 5.626, 8.53], [4.031, 6.813, 11.383], [5.757, 9.417, 14.705], [0.643, 9.047, 7.993], [0.4, 2.81, 6.756], [10.276, 2.317, 10.237], [2.182, 4.626, 6.298], [1.56, 1.851, 13.39], [7.011, 8.404, 15.123], [7.006, 9.18, 5.583], [5.868, 2.868, 6.273], [1.496, 6.551, 8.067], [10.315, 5.756, 6.238], [2.933, 1.521, 14.329], [5.996, 8.12, 9.816], [8.16, 8.385, 6.417], [3.541, 10.45, 11.79], [7.324, 4.961, 13.34], [10.125, 0.452, 6.366], [8.85, 5.644, 6.906], [1.09, 3.011, 10.822], [0.329, 9.528, 6.456], [2.059, 8.03, 10.096], [4.987, 1.571, 8.332], [7.205, 5.196, 10.637], [1.286, 7.005, 12.313], [9.874, 1.693, 7.337], [10.154, 1.068, 11.303], [3.875, 0.812, 13.11], [2.157, 7.042, 5.558], [4.528, 9.174, 11.777], [5.319, 7.854, 11.29], [2.169, 5.341, 10.535], [9.749, 8.612, 11.476], [5.635, 9.435, 7.748], [4.702, 1.822, 6.739], [6.578, 3.609, 8.634], [3.113, 8.473, 7.61], [2.418, 6.798, 11.165], [6.582, 7.246, 12.144], [1.97, 3.516, 8.645], [2.363, 3.805, 10.16], [10.328, 1.296, 8.822], [8.047, 4.34, 6.442], [4.786, 1.901, 9.964], [7.188, 3.207, 7.164], [5.518, 9.542, 6.135], [3.838, 2.26, 22.599], [0.337, 0.789, 23.992], [2.091, 7.576, 19.103], [7.333, 2.259, 22.604], [5.582, 4.747, 24.369], [5.588, 7.188, 24.42], [4.139, 6.365, 19.046], [5.589, 9.996, 24.365], [10.812, 3.534, 18.761], [5.578, 5.228, 16.169], [9.176, 8.867, 20.768], [3.846, 10.416, 20.336], [9.075, 0.914, 20.568], [0.344, 4.963, 20.233], [0.334, 4.787, 22.412], [0.332, 7.511, 22.607], [0.342, 10.038, 22.408], [7.769, 0.821, 18.294], [2.09, 9.993, 24.363], [5.601, 7.734, 19.171], [3.835, 4.788, 22.413], [3.693, 4.776, 20.228], [0.335, 2.262, 22.606], [7.489, 4.752, 20.212], [2.044, 8.86, 20.769], [3.835, 7.508, 22.609], [9.083, 4.747, 24.367], [9.13, 6.03, 20.51], [7.34, 7.506, 22.6], [1.974, 2.264, 19.082], [9.159, 7.586, 19.174], [2.077, 6.061, 20.469], [2.089, 1.935, 24.415], [3.838, 0.789, 23.99], [7.453, 9.594, 17.004], [9.081, 7.191, 24.427], [5.582, 8.877, 20.84], [7.814, 3.692, 18.527], [2.036, 3.544, 20.774], [3.841, 10.033, 22.408], [7.336, 6.041, 23.996], [9.084, 3.377, 22.894], [5.59, 4.079, 20.625], [2.606, 7.825, 17.077], [3.337, 3.694, 18.615], [2.068, 0.926, 20.602], [7.334, 0.791, 23.994], [9.085, 8.627, 22.892], [3.398, 0.928, 18.374], [2.083, 4.743, 24.368], [9.089, 10.0, 24.36], [7.105, 6.401, 19.135], [9.162, 2.233, 19.039], [2.085, 8.624, 22.891], [0.41, 8.846, 18.837], [5.691, 10.506, 16.006], [7.333, 8.951, 19.011], [5.583, 1.94, 24.422], [5.584, 3.379, 22.894], [5.588, 8.625, 22.893], [2.079, 7.186, 24.421], [7.336, 10.037, 22.411], [10.831, 6.039, 23.997], [7.29, 10.429, 20.34], [5.581, 0.911, 20.232], [2.086, 3.377, 22.892], [3.832, 6.039, 23.999], [10.835, 6.392, 18.715], [9.083, 1.94, 24.421], [7.336, 4.784, 22.412], [0.352, 10.22, 20.319], [9.112, 3.512, 20.749], [3.822, 8.966, 18.984], [6.079, 2.548, 13.35], [5.566, 8.233, 17.257], [10.314, -0.096, 13.578], [6.428, 10.217, 13.464], [8.031, 5.809, 15.892], [3.788, 9.824, 16.928], [0.478, 9.281, 16.084], [0.331, 1.023, 18.643], [9.53, 9.829, 9.917], [3.749, 0.686, 10.368], [5.415, 2.788, 17.338], [8.42, 9.48, 13.815], [8.616, 10.425, 15.675], [4.389, 8.561, 14.806], [4.359, 6.826, 16.182], [1.901, 10.214, 11.854], [8.782, 8.034, 17.21]]}, "run_times": ["melt and quench of 2 cells with the learned potential PET-MAD, 64 runs (162 atoms): 2,057 to 6,083 s each on 4 vCPUs (AMD EPYC, Intel Xeon).", "r²SCAN relaxation in VASP, 128 runs (162 atoms): 1,213 to 7,098 s each on 16 vCPUs (AMD EPYC, Intel Xeon).", "HSE06 single point in VASP, 4 runs (162 atoms): 1,849 to 2,240 s each on 16 vCPUs (AMD EPYC, Intel Xeon)."]}